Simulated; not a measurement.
{"formula": "CoPd2", "space_group": "Pnma", "property": "Bader charges", "method": {"name": "r²SCAN, with Bader's analysis of the density", "program": "our DFT code", "known_error": "In our tests on over 100 crystals, our DFT code's and VASP's mean charges of an element differed by 0.01 e in the median, and by about 0.3 e at most, in perchlorates, where our DFT code's match a calculation with all the electrons."}, "notes": ["A Bader charge is not an oxidation state: in a salt it's usually smaller, and in an alloy it also counts how the atoms share the space.", "Our own script averages the atoms' charges, and gives any maximum of the density on a bond between two like atoms of a non-metal or metalloid to those atoms.", "Electrons between the atoms, as in an electride, count as an atom's unless the density has a maximum there.", "The remaining notes are on the crystal's structure and ground state.", "r²SCAN puts the magnetic metals Cr, Fe and Co too low in energy beside many of their compounds, so one that has been made can seem unstable, most of all where that element is among its competing phases.", "r²SCAN can give a metal moments that are too large, or that the real one lacks, and can choose the wrong order."], "caution": "The crystal's structure or ground state is in some doubt; see the notes after the results.", "values": {"mean_charges_e": {"Co": 0.52, "Pd": -0.26}, "mean_basin_volumes_Å3": {"Co": 11.0, "Pd": 15.4}}, "structure": {"cell": {"a": 5.457, "b": 3.774, "c": 8.128}, "sites": [["Co", "4c", 0.1279, 0.25, 0.0843], ["Pd", "4c", 0.1039, 0.25, 0.7591], ["Pd", "4c", 0.1396, 0.25, 0.4218]], "relaxed_in": "r²SCAN", "starting_structure": "a calculated one from the Alexandria database"}, "ground_state": {"method": "r²SCAN", "program": "our DFT code", "energy_above_hull_meV_per_atom": 33, "magnetic_order": "ferromagnetic"}, "notes_on_the_results": {"notes": ["The remaining notes are on the crystal's structure and ground state.", "The crystal lies 33 meV per atom above another structure of this formula, one from Alexandria in space group I4/mmm."]}, "run_times": {"this_property": ["Our DFT code, r²SCAN single point with Bader charges (12 atoms, 528 k-points, spin-polarised): 2.8 min on 32 vCPUs (AMD EPYC)."]}}